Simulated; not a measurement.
{"subject": "Diffusion of one Sb adatom on Hf(0001)", "series": ["Adatoms on Hf(0001), in which the adatom changes", "Sb adatoms on metals' close-packed faces, in which the substrate's metal changes"], "substrate": "The cell has Hf₆₄ and one adatom, in 12.64 × 12.64 Å at 60°, and is 22.8 Å high. It was cut from the hcp crystal (a = 3.160 Å in PBEsol, and r²SCAN+rVV10's c/a of 1.577), with close-packed rows along x, and its lowest 32 atoms are held. The clean slab was relaxed in each semilocal method, also from one random shake, which found nothing lower by over 0.02 eV. No other reconstruction was tried, whatever the real face does.", "method": {"PBEsol": "Plane-wave PAW in the DFT code, with a cutoff of 420 eV (the middle of a smooth one), 3 × 3 k-points centred on Γ, Gaussian smearing of 0.15 eV extrapolated to zero, and a dipole correction. Sites and saddles were run without spin, unless a test of each found a lower magnetic state. Each site and saddle is converged to 0.03 eV/Å on DFT's own forces, and each saddle's DFT curvature along its path is negative or nearly zero, unless a doubt says otherwise. Forces had an SCF tolerance of 1e-6 eV an atom, which is looser than the default. Each energy had the default, and the program's search for lower electronic states. In a magnetic slab that search keeps the order of the slab's moments.", "r²SCAN+rVV10": "Converged in the same way at its own lattice constant (+0.8%), with a cutoff of 450 eV. Its points began at PBEsol's, and it had no search of its own for other sites or paths.", "RPBE": "Converged in the same way at its own lattice constant (+2.3%), with a cutoff of 420 eV. Its points began at PBEsol's, and it had no search of its own for other sites or paths.", "search": "The learned potential PET-MAD-S v1.6.0 and then PET-OMAD-S v1.0.0, corrected to this case's 11 PBEsol points, proposed the structures. From 6 unlike places it found 2 sites and traced 2 paths between sites, and 4 exchanges with one surface atom, of which DFT followed the lowest if it came within about 0.6 eV of the hops. Every energy here is DFT's, but which sites a saddle joins, and the stability of each point in other directions, rest on that corrected potential. An exchange that DFT didn't follow can still end far below the adatom's lowest site.", "left_out": "The energies have no zero-point or thermal part, and no spin–orbit coupling. The cell is neutral, and the surface has no defects but those named."}, "known_errors": ["Against 87 measured barriers on flat faces, mostly of metals, r²SCAN+rVV10's median error is 26% (0.08 eV), more often too high than too low, which misses our mark of 20%. Between cases that share an adatom or a substrate and differ by over 0.1 eV, it has the right order in 169 of 186 pairs, with a mean error of 47% of the mean difference. The measurements have errors too, and those of different laboratories sometimes differ severalfold. On the 67 that all three have, the median errors are 25% in r²SCAN+rVV10, 26% in PBEsol and 19% in RPBE.", "Against 26 measured adsorption energies of metal atoms, nearly all on metals, r²SCAN+rVV10's median error is 26% (0.53 eV; always guessing the measured median gives 15%), and it binds too strongly in 21. That misses our mark of 10%.", "A harder search from other starts, begun on another potential, was made for 24 random cases of this sort. It changed none of 31 barriers by over 0.03 eV, and 2 more had a value in only one of the searches. Rearranged structures are only met by chance, and it met one over 0.1 eV below the usual search's lowest in 1 of those cases. In one its lowest site was 1.6 eV (20%) higher.", "In 15 random cases on flat metals, two more layers with a finer k-mesh and more vacuum changed barriers by a mean of 0.01 eV (2% of their mean size) and at most 0.03 eV, and adsorption energies by a mean of 0.04 eV (1% or less of their mean size) and at most 0.14 eV. In 1 case the larger cell gave no barrier. In one more the two cells' lowest sites were unlike structures, 2.8 eV apart.", "In 11 random cases on flat metals, a wider cell changed barriers by a mean of 0.01 eV (3% of their mean size) and at most 0.07 eV, and adsorption energies by a mean of 0.04 eV (1% of their mean size) and at most 0.11 eV. In one more the two cells' lowest sites were unlike structures, 1.1 eV apart."], "meanings": "An adsorption energy is from the clean slab and the free atom, and is negative where the atom binds. A barrier for hopping is the highest saddle on the lowest route that was found from the adatom's lowest site to a copy of it, less that site's energy. A structure counts as rearranged, and not as a site, if an atom of the slab has left its place, or if the adatom lies over 2 Å below where it would touch the slab from above (by covalent radii).", "doubts": ["Some of these results are doubtful; see the notes after them."], "energies_eV": {"barrier for hopping, in the easiest direction": {"PBEsol": 0.077, "r²SCAN+rVV10": 0.102, "RPBE": 0.124}, "adsorption energy": {"PBEsol": -4.63, "r²SCAN+rVV10": -4.571, "RPBE": -3.858}}, "agreement_between_methods": ["The barrier for hopping spans 0.047 eV among these 3 methods, or 47% of their mean size.", "The adsorption energy spans 0.772 eV among these 3 methods, or 18% of their mean size.", "They agree on the sign of each energy that more than one of them gives."], "rates_per_second": {"about": "At 25, 100, 250 and 400 °C, for crossing one copy of that saddle from the site that its barrier counts from, by transition-state theory with no tunnelling or recrossing. Every method takes PBEsol's prefactors, which treat the adatom alone, on a held slab, as a quantum harmonic oscillator. The prefactors haven't been checked against measurements, and an error of 0.1 eV in a barrier changes a rate 49-fold at 25 °C and 5.6-fold at 400 °C.", "hopping, in the easiest direction": {"prefactor": "1.4e12, 1.4e12, 1.4e12, 1.4e12 (from vibrations of 1.9, 1.9 and 4.2 THz at the site, and 2.7 and 4.1 THz across the saddle)", "note": "The barrier is under 3 kT from 25 °C in PBEsol, and from 250 °C in r²SCAN+rVV10 and RPBE. The motion is then no longer by separate hops, and the rate is only a scale.", "PBEsol": "7.0e10, 1.3e11, 2.5e11, 3.7e11", "r²SCAN+rVV10": "2.6e10, 5.9e10, 1.5e11, 2.4e11", "RPBE": "1.1e10, 3.0e10, 8.9e10, 1.6e11", "fastest_over_slowest": "6.2, 4.3, 2.8, 2.2"}}, "routes_in_PBEsol": {"barrier for hopping, in the easiest direction": "Routes of this height span the whole plane. On the corrected potential one of them has 2 moves, of 1.8 and 1.8 Å, and advances by (-1.6, 2.7) Å."}, "sites_and_saddles_in_PBEsol": {"lowest site": {"place": "an hcp hollow (above an atom of the second layer)", "nearest_neighbours_A": "1 Hf at 2.88, 2 Hf at 2.89", "height_over_the_clean_slab's_outermost_atom_A": 2.25, "most_displaced_atom_of_the_slab": "Hf, by 0.03 Å", "adatom's_Hirshfeld_moment_muB": 0.0, "change_in_the_work_function_eV": 0.1, "atoms_around_the_adatom_A": "Sb 0.00 0.00 0.00; Hf 1.57 -0.91 -2.24; Hf -0.01 1.83 -2.23; Hf -1.59 -0.91 -2.23; Hf 3.16 1.84 -2.23; Hf -0.01 -3.66 -2.23; Hf -3.18 1.84 -2.23"}, "saddle of the hop": {"energy_over_the_lowest_site_eV": 0.077, "place": "a bridge", "nearest_neighbours_A": "2 Hf at 2.81, 1 Hf at 3.18", "height_over_the_clean_slab's_outermost_atom_A": 2.14, "most_displaced_atom_of_the_slab": "Hf, by 0.19 Å", "adatom's_Hirshfeld_moment_muB": 0.0, "change_in_the_work_function_eV": 0.1, "adatom's_rough_share_of_the_motion_along_the_path": 0.9, "atoms_around_the_adatom_A": "Sb 0.00 0.00 0.00; Hf 0.97 -1.43 -2.22; Hf -0.76 1.56 -2.22; Hf -2.13 -1.23 -2.01; Hf 2.42 1.40 -2.06; Hf -0.68 -0.39 -4.51"}, "other site 1": {"energy_over_the_lowest_site_eV": 0.057, "place": "an fcc hollow (above no atom of the second layer)", "nearest_neighbours_A": "1 Hf at 2.88, 2 Hf at 2.89", "height_over_the_clean_slab's_outermost_atom_A": 2.16, "most_displaced_atom_of_the_slab": "Hf, by 0.08 Å", "adatom's_Hirshfeld_moment_muB": 0.0, "change_in_the_work_function_eV": 0.11, "atoms_around_the_adatom_A": "Sb 0.00 0.00 0.00; Hf 0.00 -1.88 -2.18; Hf -1.64 0.97 -2.17; Hf 1.64 0.97 -2.17; Hf -3.13 -1.79 -2.09; Hf 3.14 -1.79 -2.09; Hf 0.00 3.64 -2.09"}}, "clean_surface": {"work_function_eV": {"PBEsol": 4.44, "r²SCAN+rVV10": 4.34, "RPBE": 4.19}, "top_layer's_d_band_centre_from_the_Fermi_level_eV": {"PBEsol": {"Hf": 1.63}}, "largest_Hirshfeld_moment_of_an_atom_muB": {"PBEsol": 0.0, "r²SCAN+rVV10": 0.88, "RPBE": 0.59}}, "free_atom": {"moment_muB": {"PBEsol": 3.0, "r²SCAN+rVV10": 3.0, "RPBE": 3.0}}, "notes_on_the_results": {"doubts": ["The clean slab is magnetic in r²SCAN+rVV10 (up to 0.88 μB on an atom) and RPBE (up to 0.59 μB on an atom), but not in PBEsol. That magnetism may be an error of the functional, which its values then carry."]}, "run_times": ["r²SCAN+rVV10 relaxation of a bulk metal in the DFT code (2 atoms): 16 s on 8 vCPUs (AMD EPYC).", "r²SCAN+rVV10 relaxation of a clean slab (64 atoms): 4,021 s on 16 vCPUs (AMD EPYC).", "PBEsol relaxation of a bulk metal in the DFT code (2 atoms): 10 s on 8 vCPUs (AMD EPYC).", "PBEsol relaxation of a clean slab, 2 runs (64 atoms): 178 to 655 s each on 16 vCPUs (AMD EPYC).", "search for sites and paths on the learned potential PET-MAD-S v1.6.0 (65 atoms): 425 s on 8 vCPUs (Intel Xeon).", "PBEsol single points that steer the search in the DFT code, 2 runs (65 atoms): 111 to 224 s each on 16 vCPUs (AMD EPYC).", "search for sites and paths on the learned potential PET-OMAD-S v1.0.0, corrected to the DFT points so far, 6 runs (65 atoms): 46 to 166 s each on 8 vCPUs (AMD EPYC, Intel Xeon).", "PBEsol points that settle a minimum, and its search for lower states, in the DFT code, 2 runs (65 atoms): 548 to 557 s each on 16 vCPUs (AMD EPYC).", "PBEsol points that settle a saddle, and its search for lower states, in the DFT code (65 atoms): 590 s on 16 vCPUs (AMD EPYC).", "PBEsol single point of a clean slab, with the search for lower states, in the DFT code (64 atoms): 679 s on 16 vCPUs (AMD EPYC).", "PBEsol states of a free atom in the DFT code (1 atoms): 12 s on 8 vCPUs (AMD EPYC).", "PBEsol single points for the adatom's vibrations in the DFT code, 2 runs (65 atoms): 244 to 251 s each on 16 vCPUs (AMD EPYC).", "r²SCAN+rVV10 single point of a clean slab, with the search for lower states, in the DFT code (64 atoms): 1,339 s on 16 vCPUs (AMD EPYC).", "r²SCAN+rVV10 states of a free atom in the DFT code (1 atoms): 40 s on 8 vCPUs (AMD EPYC).", "r²SCAN+rVV10 points that settle a minimum, and its search for lower states, in the DFT code, 2 runs (65 atoms): 2,306 to 2,360 s each on 16 vCPUs (AMD EPYC).", "r²SCAN+rVV10 points that settle a saddle, and its search for lower states, in the DFT code (65 atoms): 1,549 s on 16 vCPUs (AMD EPYC).", "RPBE relaxation of a bulk metal in the DFT code (2 atoms): 22 s on 8 vCPUs (AMD EPYC).", "RPBE relaxation of a clean slab, 2 runs (64 atoms): 407 to 859 s each on 16 vCPUs (AMD EPYC).", "RPBE single point of a clean slab, with the search for lower states, in the DFT code (64 atoms): 857 s on 16 vCPUs (AMD EPYC).", "RPBE states of a free atom in the DFT code (1 atoms): 14 s on 8 vCPUs (AMD EPYC).", "RPBE points that settle a minimum, and its search for lower states, in the DFT code, 2 runs (65 atoms): 906 to 1,107 s each on 16 vCPUs (AMD EPYC).", "RPBE points that settle a saddle, and its search for lower states, in the DFT code (65 atoms): 1,165 s on 16 vCPUs (AMD EPYC)."]}